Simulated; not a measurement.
{"formula": "NiPd6Pt2", "space_group": "C2/m", "property": "band gap", "method": {"name": "HSE06, without phonons or spin–orbit coupling", "program": "dft", "known_error": "In our tests HSE06 closed several narrow gaps, of up to 0.3 eV, and an optical one of 0.75 eV. A zero can also be false where the real crystal has a lower symmetry."}, "notes": ["The remaining notes are on the crystal's structure and ground state.", "r²SCAN can give a metal moments that are too large, or that the real one lacks, and can choose the wrong order."], "structure": {"cell": {"a": 11.621, "b": 3.897, "c": 6.131, "beta": 108.1}, "sites": [["Ni", "2a", 0, 0, 0], ["Pd", "4i", 0.1097, 0, 0.6768], ["Pd", "4i", 0.2206, 0, 0.3317], ["Pd", "4i", 0.3375, 0, 0.9977], ["Pt", "4i", 0.446, 0, 0.6702]], "relaxed_in": "r²SCAN", "starting_structure": "a calculated one from the Alexandria database"}, "values": {"band_gap_eV": 0.0}, "ground_state": {"method": "r²SCAN", "program": "dft", "energy_above_hull_meV_per_atom": 24, "band_gap_eV": 0.0, "band_gap_with_spin_orbit_eV": 0.0, "magnetic_order": "ferromagnetic"}, "notes_on_the_results": {"notes": ["Neither spin has a gap at the Fermi level in HSE06."]}, "run_times": {"this_property": ["HSE06 single point with band energies (9 atoms, 135 k-points, bands at 15 k-points, spin-polarised): 99 s on 16 vCPUs (AMD EPYC).", "HSE06 single point (9 atoms, 135 k-points, spin-polarised): 87 s on 16 vCPUs (AMD EPYC).", "Together these used 50 vCPU-minutes."]}}